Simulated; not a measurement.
{"formula": "C12H14N2NiO4", "space_group": "C2/c", "property": "surface energy and band edges", "of": {"face": "(1 1 -2)", "terminations": ["H, with H at 0.19 Å, NH3 (out of C2ONH3) at 0.48 Å, C3H5 (out of C3H6) at 0.93 Å, COH2 (out of C3OH2) at 1.12 Å, NiCO at 1.26 Å, CH at 1.49 Å, C2O at 1.64 Å, N at 1.79 Å, N at 1.90 Å, C2O at 2.06 Å, C (out of CH) at 2.24 Å, NiC (out of NiCO) at 2.45 Å and C3OH2 at 2.57 Å beneath it as cut", "O (out of NiCO), with H (out of CH) at 0.23 Å, 2 C (out of C3OH2) at 1.25 Å, H (out of C3H6) at 1.37 Å, C2O (out of C2ONH3) at 1.91 Å and H at 2.75 Å beneath it as cut"]}, "method": {"name": "r²SCAN+rVV10 on a slab", "program": "dft"}, "notes": ["The cut isn't flat, but goes round some atoms.", "The cut breaks 1.3 Ni–O (2.04 to 2.22 Å) and 1.3 N–Ni (2.04 Å) bonds per nm², besides 0.7 H···O (1.93 Å) hydrogen bonds, for the two new faces together.", "The slab's two sides differ, so its energy and stress are their means, and any pair of numbers is in the order of the terminations.", "The slab is bare and stoichiometric. A learned potential (PET-OMat) chose its cut.", "The remaining notes are on the crystal's structure and ground state.", "Without a U, the gap in r²SCAN+rVV10 of a compound with moments on an open d shell can be several times too narrow.", "r²SCAN+rVV10 can choose the wrong magnetic order, or give one to a crystal that really has none."], "caution": "Some of these results are doubtful; see the notes after them.", "values": {"mean_surface_energy_J_per_m2": null, "ionisation_energy_eV": null, "electron_affinity_eV": null}, "structure": {"cell": {"a": 19.021, "b": 6.708, "c": 10.21, "beta": 109.03}, "sites": [["N", "8f", 0.0027, 0.1675, 0.0916], ["H", "8f", 0.0261, 0.2668, 0.0411], ["H", "8f", 0.0312, 0.1112, 0.6878], ["H", "8f", 0.0953, -0.0003, 0.4592], ["H", "8f", 0.1036, 0.2328, 0.5446], ["H", "8f", 0.1071, 0.0523, 0.2074], ["H", "8f", 0.1636, 0.3064, 0.1329], ["H", "8f", 0.2188, 0.381, 0.761], ["Ni", "4e", 0, 0.3505, 0.25], ["C", "8f", 0.0549, 0.0022, 0.6344], ["C", "8f", 0.068, 0.1022, 0.5105], ["C", "8f", 0.1127, 0.4601, 0.8748], ["C", "8f", 0.1836, 0.3521, 0.9397], ["C", "8f", 0.2011, 0.2788, 0.0746], ["C", "8f", 0.2328, 0.3234, 0.8656], ["O", "8f", 0.0554, 0.4219, 0.9078], ["O", "8f", 0.1099, 0.4074, 0.2846]], "relaxed_in": "r²SCAN+rVV10", "starting_structure": "a measured one from the Crystallography Open Database", "slab": {"atoms": 330, "thickness_A": 20.3, "surface_cell": {"a": 10.08, "b": 15.25, "gamma": 80.6}}}, "ground_state": {"method": "r²SCAN+rVV10", "program": "dft", "energy_above_hull_meV_per_atom": 146, "magnetic_order": "antiferromagnetic"}, "notes_on_the_results": {"notes": ["As cut, the slab has an electric field inside, from a polar cut or from charge that passes between its sides, and it wasn't relaxed. Another termination of this face needn't have one. Such a field tilts a slab's levels, and makes its energy depend on its thickness. So its figures are unreliable, and none is given as a value."], "on_the_method": {"known_error": "None applies, since it gives no value."}}, "run_times": {"this_property": ["The learned potential PET-OMat, first guess at the structure, which DFT may not use (66 atoms): 26 s on 4 vCPUs (AMD EPYC).", "The learned potential PET-OMat, screening and relaxations of candidate slabs, 5 runs: from 10 s (at most 96 atoms) to 27 min (at most 200 atoms, 12 faces) on 16 vCPUs, summing to 42 min.", "r²SCAN+rVV10 relaxation in a fixed cell, 2 runs (3 k-points, spin-polarised, cell with vacuum, 8 steps): 1.8 min (198 atoms) and 7.2 min (330 atoms) on 16 vCPUs.", "r²SCAN+rVV10 single point, 12 runs (spin-polarised): from 23 s (66 atoms, 24 k-points) to 14 min (198 atoms, 30 k-points, cell with vacuum) on 16 vCPUs, summing to 45 min.", "r²SCAN+rVV10 single point, 2 runs (330 atoms, 24 k-points, spin-polarised, cell with vacuum): 23 to 36 min each on 32 vCPUs (Intel Xeon).", "r²SCAN+rVV10 single point with band energies, 2 runs (spin-polarised): 14 s (66 atoms, 15 k-points, bands at 1 k-point) and 5.9 min (330 atoms, 6 k-points, bands at 10 k-points, cell with vacuum) on 16 vCPUs (AMD EPYC).", "HSE06 single point with band energies (66 atoms, 15 k-points, bands at 4 k-points, spin-polarised): 3.9 min on 16 vCPUs (Intel Xeon).", "HSE06 single point (198 atoms, 2 k-points, spin-polarised, cell with vacuum): 5.6 min on 16 vCPUs (AMD EPYC).", "Together these used 62 vCPU-hours.", "These runs were for 4 cuts of its faces together."]}}